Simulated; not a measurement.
{"formula": "Ni2Fe3Sb(PO4)6", "space_group": "R3", "property": "effective masses", "method": {"name": "r²SCAN+U without spin–orbit coupling or phonons, as the bare bands' conductivity masses, averaged over each edge's carriers at 300 K", "program": "The DFT code and BoltzTraP2 26.3.1"}, "notes": ["A carrier's mass is the harmonic mean over directions.", "The distance to the next band is the least at one k-point, among the states within 0.1 eV of the edge.", "A density-of-states mass is that of one band with both spins which would hold as many carriers.", "The moments are held in their order, which a real crystal may have lost at 300 K. Another order, even of nearly the same energy, can halve or double a heavy mass.", "Values are capped at 50 mₑ. A heavier mass is only rough, and the interpolation's noise can make it far too light.", "These masses can depend strongly on the U, and with the same U two codes differed by a quarter in one of our tests. Real carriers in such a crystal may hop as small polarons, which are left out.", "Coordinates of k are in the reciprocal axes of the conventional cell.", "The remaining notes are on the crystal's structure and ground state.", "In our tests on oxides, the gap in r²SCAN with a U missed measured ones by 0.5 eV on average, and was about as often too wide as too narrow.", "r²SCAN+U can choose the wrong magnetic order, or give one to a crystal that really has none."], "caution": "Some of these results are doubtful; see the notes after them.", "values": {"electron_mass_mₑ": "over 50", "electron_masses_by_direction_mₑ": {"in the ab plane": "over 50", "along c": "over 50"}, "electron_density_of_states_mass_mₑ": 20, "effective_density_of_conduction_states_at_300_K_per_cm3": 2.2e+21, "conduction_bottom_at": "near k = (0.35, 0.36, 0)", "distance_to_the_next_conduction_band_of_its_spin_eV": 0.01, "distance_to_the_conduction_bottom_of_the_other_spin_eV": 0.12, "hole_mass_mₑ": 3.6, "hole_masses_by_direction_mₑ": {"in the ab plane": 2.4, "along c": "over 50"}, "hole_density_of_states_mass_mₑ": 3.8, "effective_density_of_valence_states_at_300_K_per_cm3": 1.9e+20, "valence_top_at": "Γ", "distance_to_the_next_valence_band_of_its_spin_eV": 0.1, "distance_to_the_valence_top_of_the_other_spin_eV": 0.03}, "structure": {"cell": {"a": 8.567, "c": 20.5}, "sites": [["Ni", "3a", 0, 0, -0.0011], ["Ni", "3a", 0, 0, 0.4936], ["Fe", "3a", 0, 0, 0.1384], ["Fe", "3a", 0, 0, 0.3498], ["Fe", "3a", 0, 0, 0.6368], ["Sb", "3a", 0, 0, 0.8512], ["P", "9b", 0.0037, 0.7077, 0.243], ["P", "9b", 0.0366, 0.3674, 0.4089], ["O", "9b", 0.0035, 0.1989, 0.8059], ["O", "9b", 0.0008, 0.8013, 0.3048], ["O", "9b", 0.0142, 0.1803, 0.4199], ["O", "9b", 0.0142, 0.8367, 0.9178], ["O", "9b", 0.1413, 0.6782, 0.8485], ["O", "9b", 0.1462, 0.4655, 0.3501], ["O", "9b", 0.1654, 0.6788, 0.2345], ["O", "9b", 0.1688, 0.4824, 0.7354]], "relaxed_in": "r²SCAN+U (U = 2.4 eV on Ni and 2.5 eV on Fe)", "starting_structure": "a calculated one from the Materials Project"}, "ground_state": {"method": "r²SCAN+U", "program": "dft", "energy_above_hull_meV_per_atom": 22, "magnetic_order": "ferrimagnetic", "kind_of_order_is_decided_in_this_method": false}, "notes_on_the_results": {"notes": ["Electrons, whose edge lies at a point near k = (0.35, 0.36, 0): 83 mₑ in the ab plane and 330 along c, with a harmonic mean of 110. Their density-of-states mass, that of one band with both spins which would hold as many carriers as all their valleys do, is 19.8 mₑ. At the edge's own wavevector, the next band of its spin lies 0.04 eV higher. Among the states within 0.1 eV of the edge, that vertical distance falls to about 0.01 eV. The other spin's edge lies about 0.12 eV higher.", "Holes, whose edge lies at Γ: 2.43 mₑ in the ab plane and 240 along c, with a harmonic mean of 3.63. Their density-of-states mass, that of one band with both spins which would hold as many carriers as all their valleys do, is 3.84 mₑ. At the edge's own wavevector, the next band of its spin lies 0.25 eV lower. Among the states within 0.1 eV of the edge, that vertical distance falls to about 0.10 eV. The other spin's edge lies about 0.03 eV lower.", "HSE06 puts the conduction bottom at Γ, so the electrons' masses may differ from these.", "The remaining notes are on the crystal's structure and ground state.", "The magnetic order is undecided, since the lowest states are too close to rank with confidence."], "on_the_method": {"known_error": "We have no test on magnets or on bands as narrow as its electrons' and holes', whose masses depend strongly on the functional and the U, and whose real carriers often hop as small polarons."}}, "run_times": {"this_property": ["r²SCAN+U single point with band energies, 5 runs (36 atoms, 98 k-points, spin-polarised): from 26 s (bands at 1 k-point) to 5.5 min (bands at 320 k-points) on 16 vCPUs (AMD EPYC), summing to 14 min.", "BoltzTraP2, band interpolation and Boltzmann transport (36 atoms, 22 bands, 170 irreducible k-points): 7 s on 4 vCPUs (AMD EPYC).", "Together these used 3.8 vCPU-hours."]}}